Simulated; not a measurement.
{"formula": "SrCa(O2)2", "space_group": "C2", "property": "Pockels effect", "method": {"name": "r²SCAN perturbation theory for χ⁽²⁾, the Raman tensors, the Born charges and the vibrations at Γ, in a clamped cell at 0 K and at low optical frequency", "program": "The DFT code, with our own scripts for combining those by Veithen, Gonze and Ghosez's formula", "known_error": "In our tests on ten bulk crystals with gaps over 1.5 eV in r²SCAN, a main entry was typically 16% from the measured one and 0.6 to 1.3 times it, but three or four times off against films of AlN and GaN, and other entries were rougher."}, "notes": ["r is in Voigt's notation, with x along a, y along b and z normal to both. Symmetry gives the entries that aren't listed, and all change sign in the inverted crystal.", "Each largest value is over all polarisations of the light and directions of the field. The field's sense, which isn't given, is the one that makes r positive, and its parts' signs follow that.", "A field E changes the refractive index n by −n³rE/2.", "The electrons' and the ions' parts are given for the six largest entries only.", "The remaining notes are on the crystal's structure and ground state.", "The gap in r²SCAN is typically 20 to 30% too narrow, by our tests."], "structure": {"cell": {"a": 7.008, "b": 3.729, "c": 7.229, "beta": 118.41}, "sites": [["Sr", "2a", 0, 0, 0], ["Ca", "2b", 0, 0.2978, 0.5], ["O", "4c", 0.2298, -0.0021, 0.8198], ["O", "4c", 0.2502, 0.7995, 0.6507]], "relaxed_in": "r²SCAN", "starting_structure": "a calculated one from the Open Quantum Materials Database"}, "values": {"largest_r_pm_per_V": 0.81, "largest_n3r_pm_per_V": 5.02, "largest_n3r_over_the_permittivity_along_the_field_pm_per_V": 0.61, "of_the_largest_r": {"light_polarised": "at θ = 46° from z and φ = 130° from x", "field": "at θ = 37° from z and φ = 113° from x", "electrons_part_pm_per_V": 0.97, "ions_part_pm_per_V": -0.16, "clamped_permittivity_along_the_field": 8.76, "vibrations_that_give_most": [{"frequency_cm-1": 272, "part_pm_per_V": 0.58, "kinetic_energy": "79% on O and 19% on Sr"}, {"frequency_cm-1": 309, "part_pm_per_V": -0.43, "kinetic_energy": "50% on Ca and 47% on O"}, {"frequency_cm-1": 248, "part_pm_per_V": -0.35, "kinetic_energy": "69% on O and 22% on Ca"}]}, "of_the_largest_n3r": {"light_polarised": "at θ = 38° from z and φ = 138° from x", "field": "at θ = 49° from z and φ = 105° from x", "refractive_index": 1.847, "r_pm_per_V": 0.8, "electrons_part_pm_per_V": 0.91, "ions_part_pm_per_V": -0.11, "vibrations_that_give_most": [{"frequency_cm-1": 248, "part_pm_per_V": -0.45, "kinetic_energy": "69% on O and 22% on Ca"}, {"frequency_cm-1": 272, "part_pm_per_V": 0.4, "kinetic_energy": "79% on O and 19% on Sr"}]}, "of_the_largest_n3r_over_the_permittivity": {"light_polarised": "along c", "field": "along b", "refractive_index": 1.87, "r_pm_per_V": 0.75, "electrons_part_pm_per_V": 0.73, "ions_part_pm_per_V": 0.01, "clamped_permittivity_along_the_field": 8.09, "vibrations_that_give_most": [{"frequency_cm-1": 248, "part_pm_per_V": -0.62, "kinetic_energy": "69% on O and 22% on Ca"}, {"frequency_cm-1": 355, "part_pm_per_V": 0.27, "kinetic_energy": "95% on O"}]}, "r_pm_per_V": {"r32": 0.55, "r43": 0.52, "r63": -0.49, "r52": -0.39, "r22": -0.23, "r41": -0.21, "r61": 0.05, "r12": 0.0}, "electrons_parts_pm_per_V": {"r32": 0.47, "r43": 0.56, "r63": -0.44, "r52": -0.38, "r22": 0.35, "r41": -0.42}, "ions_parts_pm_per_V": {"r32": 0.08, "r43": -0.03, "r63": -0.05, "r52": 0.0, "r22": -0.59, "r41": 0.21}, "refractive_indices_for_light_polarised": {"at θ = 61° from z and φ = 0° from x": 1.698, "along b": 1.741, "along c": 1.87}}, "ground_state": {"method": "r²SCAN", "program": "dft", "energy_above_hull_meV_per_atom": 18, "magnetic_order": "none"}, "notes_on_the_results": {"notes": ["The electrons' response keeps r²SCAN's own gap, which is about 3.7 eV on its k-mesh, though a mesh can miss the band edges. The cell is clamped, as above its acoustic resonances, so the part that a piezoelectric strain adds is left out."]}, "run_times": {"this_property": ["r²SCAN DFPT Raman tensors and χ⁽²⁾ with their ground state (6 atoms, 75 k-points, further k-points of its own for the field's response): 21 s on 16 vCPUs (AMD EPYC).", "r²SCAN DFPT Γ-point phonons, permittivity and Born charges with their ground state (6 atoms, 120 k-points, further k-points of its own for the field's response): 28 s on 4 vCPUs (Intel Xeon Platinum 8488C).", "Together these used 7.5 vCPU-minutes."]}}